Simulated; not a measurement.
{"formula": "Ca4Sb2O", "space_group": "I4/mmm", "property": "refractive index and optical absorption", "method": {"name": "r²SCAN+rVV10 by independent particles, moved to HSE06's gap, without excitons, local fields, phonons or spin–orbit coupling", "program": "dft", "known_error": "In our tests on 54 crystals with direct gaps over 1.2 eV, it missed the refractive index measured below the gap by 3% on average, while Abbe numbers were about a quarter too high, and absorption near the edge was often only half the measured."}, "notes": ["If p, d or f levels of Sb form a band edge, spin–orbit coupling mixes them, which can shrink the spread between polarisations.", "The onsets share the error of HSE06's gap. In our tests on 150 semiconductors to which it gave 1 to 4 eV, HSE06 missed the measured gap by 0.3 eV on average, and was up to about 1 eV too narrow in ionic ones.", "Coordinates of k are in the reciprocal axes of the conventional cell.", "The remaining notes are on the crystal's structure and ground state.", "The gap in r²SCAN+rVV10 is typically 20 to 30% too narrow, by our tests.", "With spin–orbit coupling a gap in r²SCAN+rVV10 is usually too narrow, so it needn't be nearer the real one than the gap without."], "caution": "Some of these results are doubtful; see the notes after them.", "structure": {"cell": {"a": 4.667, "c": 16.214}, "sites": [["Ca", "4c", 0, 0.5, 0], ["Ca", "4e", 0, 0, 0.1651], ["Sb", "4e", 0, 0, 0.3607], ["O", "2a", 0, 0, 0]], "relaxed_in": "r²SCAN+rVV10", "starting_structure": "a calculated one from the Open Quantum Materials Database"}, "values": {"refractive_index_at_long_wavelengths": 2.76, "electronic_permittivity": 7.63, "refractive_index_at_589_nm": 3.24, "refractive_index_at_589_nm_by_polarisation": {"across c": 3.3, "along c": 3.12}, "birefringence_at_long_wavelengths": 0.089, "birefringence_at_589_nm": 0.177, "abbe_number": null, "onset_of_direct_absorption_at_1_per_μm_eV": 1.84, "onset_above_band_gap_eV": 0.3, "onset_of_direct_absorption_at_10_per_μm_eV": 2.41, "direct_absorption_at_589_nm_per_μm": 5.0, "efficiency_of_an_ideal_solar_cell_0.5_μm_thick_by_direct_absorption_percent": 20.8}, "ground_state": {"method": "r²SCAN+rVV10", "program": "dft", "energy_above_hull_meV_per_atom": 0, "magnetic_order": "none"}, "notes_on_the_results": {"notes": ["Every transition is moved up by 0.33 eV, which makes the least direct gap 1.84 eV, as in HSE06. The band gap in HSE06 is 1.54 eV, and without phonons nothing is absorbed between the two.", "The transition across r²SCAN+rVV10's least direct gap, at a point near k = (0, 0, 0.56), is allowed: its Kane energy 2|p|²/m is 3.59 eV, as a mean over polarisations (5.4 across c and 0.00 along c). That is summed over the 2 transitions within about 0.03 eV of the lowest.", "Some polarisation reaches 1 per μm at 1.84 eV, and at 2.36 eV all of them do, a spread of 0.52 eV. By axis, it is first reached at 1.84 eV across c and 2.36 eV along c.", "Up to 9 eV, the mean ε₂, smoothed by 0.1 eV, has peaks of 12 at 3.7 eV and 11 at 4.9 eV.", "Light of 589 nm lies above the direct gap, so the index there is the real part of a complex one, which we haven't tested and which can change fast with the wavelength. The mean index rises by 0.1434 from 656 to 486 nm, for an Abbe number of 15.6, which doesn't count, since the crystal absorbs at or near those wavelengths.", "Sunlight (AM1.5G) offers 27.6 mA/cm² above the band gap of 1.54 eV, of which a film 500 nm thick on a mirror, with no reflection at its front, absorbs 18.3 by direct transitions. With only the radiative loss of a perfect absorber with that gap, a film's efficiency would be 20.8%. With so indirect a gap a real film also absorbs with a phonon's help, as silicon does, and could be far more efficient.", "Spin–orbit coupling, which is left out, narrows the least direct gap by 0.19 eV, and may move the onsets by as much. The absorption at 589 nm could then be much stronger.", "The remaining notes are on the crystal's structure and ground state.", "The crystal's relaxation began in space group I4mm with 7 atoms in the primitive cell, and ended within 0.03 Å of the higher symmetry of space group I4/mmm."]}, "run_times": {"this_property": ["HSE06 single point with band energies (7 atoms, 147 k-points, bands at 3 k-points): 22 s on 16 vCPUs (AMD EPYC).", "r²SCAN+rVV10 single point with independent-particle optics (7 atoms, 100 k-points, 50-point k-mesh for the optics, 91 bands, k·p interpolation between the k-points): 40 s on 4 vCPUs (AMD EPYC).", "r²SCAN+rVV10 single point with independent-particle optics (7 atoms, 100 k-points, 1 k-point for the optics, 33 empty bands): 23 s on 4 vCPUs (AMD EPYC).", "Together these used 10 vCPU-minutes."]}}